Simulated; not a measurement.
{"formula": "EuZn2Ge2", "space_group": "P4/nmm", "property": "altermagnetism and spin splitting", "method": {"name": "r²SCAN", "program": "dft", "known_error": "Its classing of a given order agreed with a second analysis for all 137 antiferromagnets in our tests, so it is as sure as the calculated order and structure."}, "notes": ["The remaining notes are on the crystal's structure and ground state.", "r²SCAN puts Eu's filled 4f levels too high, which narrows the gap of a compound of divalent Eu or closes it, and its volume can be 5% too small.", "r²SCAN can choose the wrong magnetic order in a metal."], "caution": "The crystal's structure or ground state is in some doubt; see the notes after the results.", "values": {"is_altermagnet": false, "largest_spin_moment_within_a_sphere_μB": 6.84}, "structure": {"origin_choice": 2, "cell": {"a": 4.313, "c": 10.484}, "sites": [["Eu", "2c", 0.25, 0.25, 0.2502], ["Zn", "2a", 0.75, 0.25, 0], ["Zn", "2c", 0.25, 0.25, 0.6328], ["Ge", "2b", 0.75, 0.25, 0.5], ["Ge", "2c", 0.25, 0.25, 0.8649]], "relaxed_in": "r²SCAN", "starting_structure": "a calculated one from the Materials Project"}, "ground_state": {"method": "r²SCAN", "program": "dft", "energy_above_hull_meV_per_atom": 0, "magnetic_order": "antiferromagnetic", "kind_of_order_is_decided_in_this_method": false}, "notes_on_the_results": {"notes": ["In the calculated order, spins are parallel out to 4.31 Å, and opposed in half of the Eu–Eu pairs at 6.06 Å and in none at 6.10 Å. The real crystal's pattern can be another.", "It isn't an altermagnet, since a translation takes one spin's atoms to the other's, which makes the two spins' bands the same at every k-point. None of the orders that were searched is one.", "The remaining notes are on the crystal's structure and ground state.", "The magnetic order is undecided, since the lowest states are too close to rank with confidence."]}}